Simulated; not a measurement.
{"material": "amorphous Ta₆₇N₃₃", "nominal_atomic_percent": {"N": 33.0, "Ta": 67.0}, "how_its_cells_were_made": "The learned potential PET-MAD-S 1.6 cooled 6 melts of about 100 atoms (starting temperature 4400 to 4500 K) at 98 to 300 K/ps, with its pressure corrected to DFT's, to 45% of their starting temperature, and then to 300 K in a few ps. VASP, in r²SCAN at one k-point, without spin, then relaxed each glass's atoms and volume at 0 K. Springs keep nitrogen atoms from pairing while a cell is hot, so a real melt might lose that nitrogen as gas. So fast a quench leaves more disorder than a real glass has, and the composition may really crystallise or unmix.", "cell": "Number 6 of 6. One cell's values scatter about the glass's.", "atoms_in_the_cell": {"N": 33, "Ta": 67}, "structure": {"method": "A learned potential's quench, relaxed in r²SCAN by VASP.", "cubic_cell_side_angstrom": 11.251, "positions_angstrom": {"N": [[1.61, 1.87, 4.46], [5.74, 5.72, 3.15], [5.27, 0.61, 4.04], [2.14, 4.51, 6.98], [8.48, 4.25, 5.88], [4.01, 2.77, 1.33], [4.23, 10.54, 6.35], [11.12, 5.27, 4.25], [1.18, 0.97, 1.71], [1.01, 4.35, 11.14], [4.43, 3.91, 10.29], [5.0, 8.37, 3.46], [4.87, 1.93, 6.69], [9.33, 4.85, 2.11], [10.68, 7.05, 7.02], [2.34, 6.68, 4.87], [1.13, 9.2, 4.4], [5.71, 3.38, 4.75], [2.92, 4.18, 4.2], [4.61, 0.24, 9.43], [7.76, 2.1, 10.78], [2.23, 6.8, 8.7], [0.38, 7.74, 0.66], [5.08, 7.8, 7.77], [6.93, 7.11, 5.79], [6.97, 10.57, 8.03], [1.99, 1.28, 9.53], [11.2, 0.32, 10.72], [9.87, 10.37, 8.98], [10.62, 1.54, 7.89], [8.81, 8.3, 11.09], [9.4, 5.15, 8.4], [4.53, 8.37, 0.5]], "Ta": [[10.48, 4.48, 10.1], [6.69, 2.15, 3.34], [1.04, 3.94, 5.21], [1.37, 2.79, 8.15], [0.39, 7.42, 5.28], [6.68, 8.01, 0.37], [7.07, 2.71, 6.32], [7.32, 8.54, 7.45], [3.26, 4.91, 8.82], [4.77, 10.31, 11.15], [9.66, 6.56, 3.54], [2.44, 8.54, 0.78], [8.69, 0.69, 4.06], [1.73, 10.9, 3.25], [8.68, 9.25, 1.97], [7.29, 5.04, 1.81], [7.85, 3.79, 9.35], [4.89, 9.78, 8.24], [2.26, 2.73, 2.7], [3.02, 7.03, 6.71], [10.67, 10.32, 4.95], [5.77, 5.88, 7.49], [8.83, 0.25, 7.21], [10.12, 8.88, 7.53], [5.93, 5.45, 10.39], [3.48, 1.08, 5.01], [3.73, 1.87, 10.51], [6.2, 0.02, 5.86], [0.13, 8.58, 2.52], [0.54, 1.16, 6.09], [4.66, 4.02, 2.98], [7.37, 0.39, 0.95], [2.13, 5.76, 3.05], [0.55, 11.14, 8.67], [10.79, 9.27, 10.72], [1.92, 11.05, 0.11], [6.63, 0.95, 9.35], [8.46, 6.76, 9.52], [6.83, 5.13, 4.83], [6.89, 7.48, 3.27], [3.01, 4.53, 0.48], [1.2, 6.42, 10.54], [6.05, 3.0, 0.44], [0.77, 2.3, 0.09], [11.08, 1.79, 3.27], [3.37, 0.84, 7.83], [8.06, 9.87, 9.85], [9.29, 3.74, 4.02], [2.99, 8.31, 3.79], [10.35, 0.05, 1.33], [5.23, 8.53, 5.59], [5.27, 3.11, 8.52], [2.13, 8.92, 9.07], [4.07, 3.85, 6.04], [4.42, 0.91, 2.14], [4.56, 6.73, 1.78], [8.82, 6.22, 6.6], [9.03, 2.77, 1.17], [9.79, 3.35, 7.23], [6.2, 10.19, 3.19], [0.44, 5.55, 7.75], [2.23, 9.86, 6.25], [9.77, 6.69, 0.82], [8.33, 9.09, 4.93], [4.21, 7.42, 9.82], [9.58, 1.43, 9.86], [0.1, 4.43, 1.81]]}}, "density": {"method": "The volume that VASP's r²SCAN gave after the learned potential's quench.", "known_error": "Against 31 measured amorphous metals it was 3% high on average, and its root-mean-square error in a change was 9%.", "g_per_cm3": 14.7}, "resistivity": {"method": "Calculated by the Kubo–Greenwood formula, in r²SCAN without spin, by our plane-wave PAW DFT code, at 500 eV on a shifted 3×3×3 mesh. The formula's delta function is broadened to a half-width of 0.1 eV at 1/e of its height. The conductivity is averaged over the axes. The structure is VASP's relaxed one, with no thermal motion, so the temperature enters only by the Fermi function. Spin–orbit coupling, localisation beyond the cell, and a real sample's impurities, voids and surfaces are left out.", "known_error": "It narrowly missed our bar on 93 measured amorphous metals with under 40% of Mn, Fe and Co. It was about 10% low on average, and the root-mean-square error of the logarithm was 26% (32% among films), against 53% for one constant. By a split made afterwards, the 71 that are based on transition metals give 21% against 28%, with 83% of clearly different pairs in the right order, where our bar is 85%. All ten that measure over 300 µΩ cm came out at 0.4 to 0.7 of that. Only one of the 93 held nitrogen, and none was a boride or phosphide of an early transition metal.", "cautions": ["Some of these results are doubtful; see the notes after them."], "at_300_k_microohm_cm": 198.0, "at_other_broadenings_microohm_cm": {"0.05 eV": 243.0, "0.2 eV": 200.0, "0.4 eV": 202.0}, "notes_on_the_results": {"cautions": ["Halving or doubling the broadening changes it by over a fifth, so it isn't converged.", "Among the checked alloys that were calculated at 100 to 200 µΩ cm, one constant did as well as this method (22%), so a small difference from another such alloy may not be real."]}}, "density_of_states": {"method": "Our sums over the same levels, in r²SCAN without spin, by our plane-wave PAW DFT code, each broadened by exp(−x²/s²) with s = 0.15 eV, and counting both spins.", "known_error": "It wasn't checked against measurements. A measured Sommerfeld coefficient is larger than the bare one, by the electrons' coupling to vibrations and spins.", "at_the_fermi_level_per_ev_and_atom": 0.44}, "run_times": ["r²SCAN ground state and Kubo–Greenwood sums in our DFT code (100 atoms): 198 s on 16 vCPUs (AMD EPYC)."]}